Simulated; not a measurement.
{"formula": "EuPd2Si2", "space_group": "I4/mmm", "property": "electric field gradients and quadrupole couplings", "method": {"name": "r²SCAN", "program": "our DFT code", "known_error": "In our tests on 74 crystals, none a known magnet or with a U, 83 quadrupole couplings lay typically 10% from the measured ones, but small ones can be far off, and in four salts with nearly degenerate d orbitals Fe's Mössbauer splittings were mostly 1.6 to 3 times too large."}, "notes": ["The gradients are for atoms at rest. Vzz is the tensor's principal value of largest size. A coupling is the size of eQVzz/h, for the isotope's tabulated quadrupole moment Q (Stone, IAEA, INDC(NDS)-0833, 2021).", "Spin–orbit coupling is left out, which can move the gradients at and beside Eu. In our tests it moved some heavy elements' by next to nothing, and Bi's in Bi₂Se₃ by over half.", "The gradient at Pd is what is left of large parts that cancel. In our repeats of gradients over 0.3 × 10²¹ V/m² that passed our other checks, our DFT code's and VASP's sizes differed by over a quarter at 3 of 36 sites of Pd and 12 of 55 of Pt.", "We haven't compared a gradient at Eu with measurement, so the known error doesn't cover it.", "The gradients are those of the magnetic state, whose order, uneven filling of the orbitals or slight distortion can give a site a gradient or an asymmetry that the structure's symmetry forbids. Where it makes a site's atoms differ, the largest is given. An NQR line leaves out the hyperfine field of that order, which would split it.", "The remaining notes are on the crystal's structure and ground state.", "r²SCAN puts Eu's filled 4f levels too high, which narrows the gap of a compound of divalent Eu or closes it, and its volume can be 5% too small. It also binds trivalent Eu too weakly, by about 0.6 eV for each Eu atom beyond its usual error, in our test against measurement.", "r²SCAN can choose the wrong magnetic order in a metal."], "caution": "Some of these results are doubtful; see the notes after them.", "values": {"sites": {"Eu": {"Vzz_1e21_V_per_m2": -1.29, "asymmetry": 0.01, "Vzz_axis": "along c", "isotope": "151Eu", "quadrupole_coupling_size_MHz": 28.1, "highest_NQR_line_MHz": 8.44}, "Pd": {"Vzz_1e21_V_per_m2": 1.12, "asymmetry": 0.02, "isotope": "105Pd", "quadrupole_coupling_size_MHz": 17.8, "highest_NQR_line_MHz": 5.34}, "Si": {"Vzz_1e21_V_per_m2": 1.46, "asymmetry": 0.04}}}, "structure": {"cell": {"a": 4.231, "c": 9.941}, "sites": [["Eu", "2a", 0, 0, 0], ["Pd", "4d", 0, 0.5, 0.25], ["Si", "4e", 0, 0, 0.3781]], "relaxed_in": "r²SCAN", "starting_structure": "a calculated one from the Materials Project"}, "ground_state": {"method": "r²SCAN", "program": "our DFT code", "energy_above_hull_meV_per_atom": 0, "magnetic_order": "antiferromagnetic"}, "notes_on_the_results": {"notes": ["At Pd and Si, a coarser mesh of k-points may change the gradient by up to a quarter, or by 0.04 × 10²¹ V/m² where it is small.", "The remaining notes are on the crystal's structure and ground state.", "Learned potentials relaxed some other structures of this formula and put them higher, and DFT didn't calculate them, so one may still be lower."]}, "run_times": {"this_property": ["Our DFT code, r²SCAN single point with electric field gradients, 2 runs (10 atoms, spin-polarised): 53 s (1,024 k-points) and 90 s (2,160 k-points) on 16 vCPUs (AMD EPYC)."]}}